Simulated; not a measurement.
{"formula": "C3H12N12O2", "space_group": "P-1", "property": "Bader charges", "method": {"name": "r²SCAN+rVV10, with Bader's analysis of the density", "program": "our DFT code", "known_error": "In our tests on over 100 crystals, our DFT code's and VASP's mean charges of an element differed by 0.01 e in the median, and by about 0.3 e at most, in perchlorates, where our DFT code's match a calculation with all the electrons."}, "notes": ["Sites are numbered by element in the order of the structure's list, and are given only where an element's atoms differ by 0.05 e or more.", "A Bader charge is not an oxidation state: in a salt it's usually smaller, and in an alloy it also counts how the atoms share the space.", "Our own script averages the atoms' charges, and gives any maximum of the density on a bond between two like atoms of a non-metal or metalloid to those atoms.", "The remaining notes are on the crystal's structure and ground state.", "In a crystal of molecules, the gap in r²SCAN+rVV10 was typically 35 to 45% narrower than by G₀W₀ in our tests."], "values": {"mean_charges_e": {"C": 1.2, "H": 0.36, "O": -0.57, "N": -0.57}, "charges_of_unlike_sites_e": {"C1": 1.79, "C2": 0.29, "C3": 1.53, "H1": 0.07, "H2": 0.51, "H3": 0.5, "H4": 0.44, "H5": 0.13, "H6": 0.42, "H7": 0.43, "H8": 0.08, "H9": 0.43, "H10": 0.48, "H11": 0.42, "H12": 0.44, "N1": -0.94, "N2": -0.72, "N3": -0.95, "N4": -0.92, "N5": -0.85, "N6": -0.67, "N7": -0.74, "N8": -0.11, "N9": 0.64, "N10": -0.73, "N11": -0.13, "N12": -0.68}, "mean_basin_volumes_Å3": {"C": 6.5, "H": 3.8, "O": 15.4, "N": 12.5}}, "structure": {"cell": {"a": 6.708, "b": 7.832, "c": 10.4, "alpha": 102.53, "beta": 104.51, "gamma": 100.92}, "sites": [["C", "2i", 0.0343, 0.4931, 0.1843], ["C", "2i", 0.1746, 0.7158, 0.5054], ["C", "2i", 0.269, 0.0362, 0.6593], ["H", "2i", 0.0063, 0.6608, 0.4469], ["H", "2i", 0.0544, 0.746, 0.7725], ["H", "2i", 0.1861, 0.3732, 0.876], ["H", "2i", 0.2046, 0.7886, 0.0553], ["H", "2i", 0.2085, 0.6806, 0.603], ["H", "2i", 0.2085, 0.8711, 0.217], ["H", "2i", 0.2623, 0.2147, 0.1638], ["H", "2i", 0.2735, 0.6649, 0.4457], ["H", "2i", 0.3172, 0.2838, 0.335], ["H", "2i", 0.3404, 0.599, 0.1928], ["H", "2i", 0.3677, 0.4895, 0.7394], ["H", "2i", 0.4368, 0.6545, 0.8839], ["O", "2i", 0.2697, 0.0256, 0.9861], ["O", "2i", 0.4154, 0.2463, 0.9157], ["N", "2i", 0.0727, 0.3539, 0.232], ["N", "2i", 0.1411, 0.7643, 0.1305], ["N", "2i", 0.16, 0.4809, 0.8412], ["N", "2i", 0.1878, 0.6082, 0.162], ["N", "2i", 0.2299, 0.9113, 0.5369], ["N", "2i", 0.2325, 0.9741, 0.7657], ["N", "2i", 0.2739, 0.3197, 0.2456], ["N", "2i", 0.2608, -0.0024, 0.4428], ["N", "2i", 0.3085, 0.0863, 0.8911], ["N", "2i", 0.3135, 0.581, 0.7981], ["N", "2i", 0.3173, 0.1688, 0.5054], ["N", "2i", 0.3259, 0.2, 0.6397]], "relaxed_in": "r²SCAN+rVV10", "starting_structure": "a measured one from the Crystallography Open Database"}, "ground_state": {"method": "r²SCAN+rVV10", "program": "our DFT code", "energy_above_hull_meV_per_atom": 367, "magnetic_order": "none"}, "notes_on_the_results": {"notes": ["The remaining notes are on the crystal's structure and ground state.", "Its volume ends 5% smaller than in the measured structure from which it began. The calculation leaves out thermal and zero-point expansion."]}, "run_times": {"this_property": ["Our DFT code, r²SCAN+rVV10 single point with Bader charges (58 atoms, 84 k-points): 40 s on 16 vCPUs (Intel Xeon)."]}}